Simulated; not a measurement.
{"formula": "Rb2UO2Cl4·2H2O", "space_group": "P-1", "property": "infrared spectrum", "method": {"name": "r²SCAN, from the harmonic vibrations at Γ and the Born charges", "program": "dft", "known_error": "In our tests of r²SCAN on 200 measured infrared and Raman lines of 41 crystals, half of the frequencies were within 1.6% and nine in ten within 7%, soft ones worst, but no intensity was compared with a measurement."}, "notes": ["By symmetry, the optical modes are 21Ag, seen in Raman spectra alone; and 21Au, seen in infrared spectra alone.", "Only a few kinds of bond are examined in naming a mode's motion, so it may also stretch others.", "The lines are at their harmonic, transverse frequencies. Stability away from Γ wasn't calculated. Intensities are areas, averaged over directions and for a mole of the formula as it's written. A relative one has the largest as 100, and is null where symmetry forbids the line. Only the main shares of the kinetic energy are given.", "In our test on UO₂F₂, two programs' U–O stretches differed by 5 to 7%.", "Harmonic stretches of bonds to H lie several per cent above the real ones.", "The values leave out spin–orbit coupling.", "The remaining notes are on the crystal's structure and ground state.", "Where empty 5f levels set the gap, that in r²SCAN can be far narrower than a hybrid functional's, and we haven't tested it against measurement.", "With spin–orbit coupling a gap in r²SCAN is usually too narrow, so it needn't be nearer the real one than the gap without."], "values": {"infrared_active_lines": 21, "strongest_line_cm-1": 3744, "its_intensity_km_per_mol": 1278, "total_intensity_km_per_mol": 5048, "highest_polar_longitudinal_frequency_cm-1": 3755, "lines": [{"frequency_cm-1": 46, "symmetry": "Ag", "relative_intensity": null, "raman_active": true, "kinetic_energy": "Cl 48%, Rb 31%, O 20%"}, {"frequency_cm-1": 57, "symmetry": "Au", "relative_intensity": 2, "raman_active": false, "kinetic_energy": "Rb 49%, U 25%"}, {"frequency_cm-1": 58, "symmetry": "Ag", "relative_intensity": null, "raman_active": true, "kinetic_energy": "Rb 73%"}, {"frequency_cm-1": 65, "symmetry": "Ag", "relative_intensity": null, "raman_active": true, "kinetic_energy": "Rb 49%, Cl 46%"}, {"frequency_cm-1": 69, "symmetry": "Ag", "relative_intensity": null, "raman_active": true, "kinetic_energy": "Rb 64%, Cl 26%"}, {"frequency_cm-1": 70, "symmetry": "Au", "relative_intensity": 4, "raman_active": false, "kinetic_energy": "Rb 66%"}, {"frequency_cm-1": 71, "symmetry": "Ag", "relative_intensity": null, "raman_active": true, "kinetic_energy": "Cl 74%"}, {"frequency_cm-1": 76, "symmetry": "Au", "relative_intensity": 1, "raman_active": false, "kinetic_energy": "Rb 56%, U 25%"}, {"frequency_cm-1": 81, "symmetry": "Ag", "relative_intensity": null, "raman_active": true, "kinetic_energy": "Cl 49%, Rb 46%"}, {"frequency_cm-1": 88, "symmetry": "Au", "relative_intensity": 0, "raman_active": false, "kinetic_energy": "Cl 61%, O 22%"}, {"frequency_cm-1": 97, "symmetry": "Au", "relative_intensity": 2, "raman_active": false, "kinetic_energy": "Cl 85%"}, {"frequency_cm-1": 99, "symmetry": "Au", "relative_intensity": 2, "raman_active": false, "kinetic_energy": "Cl 83%"}, {"frequency_cm-1": 106, "symmetry": "Au", "relative_intensity": 0, "raman_active": false, "kinetic_energy": "Cl 58%, U 24%, O 16%"}, {"frequency_cm-1": 117, "symmetry": "Ag", "relative_intensity": null, "raman_active": true, "kinetic_energy": "Cl 88%"}, {"frequency_cm-1": 123, "symmetry": "Ag", "relative_intensity": null, "raman_active": true, "kinetic_energy": "O 68%, Cl 19%", "motion": "shifts H₂O groups"}, {"frequency_cm-1": 136, "symmetry": "Au", "relative_intensity": 4, "raman_active": false, "kinetic_energy": "O 52%, Cl 31%", "motion": "shifts H₂O groups"}, {"frequency_cm-1": 141, "symmetry": "Ag", "relative_intensity": null, "raman_active": true, "kinetic_energy": "O 80%", "motion": "shifts H₂O groups"}, {"frequency_cm-1": 145, "symmetry": "Au", "relative_intensity": 2, "raman_active": false, "kinetic_energy": "O 72%", "motion": "shifts H₂O groups"}, {"frequency_cm-1": 179, "symmetry": "Ag", "relative_intensity": null, "raman_active": true, "kinetic_energy": "O 83%", "motion": "shifts H₂O groups"}, {"frequency_cm-1": 180, "symmetry": "Au", "relative_intensity": 0, "raman_active": false, "kinetic_energy": "O 73%", "motion": "shifts H₂O groups"}, {"frequency_cm-1": 200, "symmetry": "Ag", "relative_intensity": null, "raman_active": true, "kinetic_energy": "O 75%, Cl 22%"}, {"frequency_cm-1": 216, "symmetry": "Ag", "relative_intensity": null, "raman_active": true, "kinetic_energy": "O 87%"}, {"frequency_cm-1": 225, "symmetry": "Ag", "relative_intensity": null, "raman_active": true, "kinetic_energy": "Cl 95%"}, {"frequency_cm-1": 234, "symmetry": "Au", "relative_intensity": 16, "raman_active": false, "kinetic_energy": "Cl 74%"}, {"frequency_cm-1": 240, "symmetry": "Au", "relative_intensity": 23, "raman_active": false, "kinetic_energy": "Cl 59%, U 24%, O 16%"}, {"frequency_cm-1": 242, "symmetry": "Au", "relative_intensity": 16, "raman_active": false, "kinetic_energy": "O 60%, Cl 25%"}, {"frequency_cm-1": 259, "symmetry": "Ag", "relative_intensity": null, "raman_active": true, "kinetic_energy": "Cl 98%"}, {"frequency_cm-1": 264, "symmetry": "Au", "relative_intensity": 10, "raman_active": false, "kinetic_energy": "O 88%"}, {"frequency_cm-1": 339, "symmetry": "Ag", "relative_intensity": null, "raman_active": true, "kinetic_energy": "H 89%", "motion": "turns H₂O groups"}, {"frequency_cm-1": 343, "symmetry": "Au", "relative_intensity": 11, "raman_active": false, "kinetic_energy": "H 85%", "motion": "turns H₂O groups"}, {"frequency_cm-1": 406, "symmetry": "Ag", "relative_intensity": null, "raman_active": true, "kinetic_energy": "H 98%", "motion": "turns H₂O groups"}, {"frequency_cm-1": 429, "symmetry": "Au", "relative_intensity": 40, "raman_active": false, "kinetic_energy": "H 91%", "motion": "turns H₂O groups"}, {"frequency_cm-1": 484, "symmetry": "Au", "relative_intensity": 17, "raman_active": false, "kinetic_energy": "H 97%", "motion": "turns H₂O groups"}, {"frequency_cm-1": 559, "symmetry": "Ag", "relative_intensity": null, "raman_active": true, "kinetic_energy": "H 93%", "motion": "turns H₂O groups"}, {"frequency_cm-1": 839, "symmetry": "Ag", "relative_intensity": null, "raman_active": true, "kinetic_energy": "O 99%", "motion": "stretches U–O"}, {"frequency_cm-1": 901, "symmetry": "Au", "relative_intensity": 55, "raman_active": false, "kinetic_energy": "O 87%", "motion": "stretches U–O"}, {"frequency_cm-1": 1636, "symmetry": "Au", "relative_intensity": 30, "raman_active": false, "kinetic_energy": "H 93%", "motion": "bends H₂O groups"}, {"frequency_cm-1": 1639, "symmetry": "Ag", "relative_intensity": null, "raman_active": true, "kinetic_energy": "H 93%", "motion": "bends H₂O groups"}, {"frequency_cm-1": 3660, "symmetry": "Au", "relative_intensity": 59, "raman_active": false, "kinetic_energy": "H 96%", "motion": "stretches O–H symmetrically"}, {"frequency_cm-1": 3663, "symmetry": "Ag", "relative_intensity": null, "raman_active": true, "kinetic_energy": "H 96%", "motion": "stretches O–H symmetrically"}, {"frequency_cm-1": 3743, "symmetry": "Ag", "relative_intensity": null, "raman_active": true, "kinetic_energy": "H 93%", "motion": "stretches O–H antisymmetrically"}, {"frequency_cm-1": 3744, "symmetry": "Au", "relative_intensity": 100, "raman_active": false, "kinetic_energy": "H 93%", "motion": "stretches O–H antisymmetrically"}]}, "structure": {"cell": {"a": 6.834, "b": 6.916, "c": 7.444, "alpha": 91.94, "beta": 100.98, "gamma": 118.91}, "sites": [["Rb", "2i", 0.4301, 0.7588, 0.2571], ["U", "1a", 0, 0, 0], ["O", "2i", 0.2497, 0.9836, 0.9882], ["O", "2i", 0.2502, 0.7701, 0.5767], ["H", "2i", 0.1017, 0.7586, 0.5691], ["H", "2i", 0.2536, 0.6684, 0.6615], ["Cl", "2i", 0.1692, 0.3831, 0.8588], ["Cl", "2i", 0.2074, 0.2236, 0.3431]], "relaxed_in": "r²SCAN", "starting_structure": "a measured one from the Crystallography Open Database"}, "ground_state": {"method": "r²SCAN", "program": "dft", "energy_above_hull_meV_per_atom": 0, "magnetic_order": "none"}, "notes_on_the_results": {"notes": ["The Born charges, as means over directions and each element's atoms, are 1.26 for Rb, 4.12 for U, −1.08 for O, 0.48 for H and −1.07 for Cl. A line's dipole needn't follow from the mean Born charges, since their principal values run from −2.31 to −0.58 for O and from −2.00 to −0.59 for Cl."]}, "run_times": {"this_property": ["r²SCAN DFPT Γ-point phonons, permittivity and Born charges with their ground state (15 atoms, 60 k-points, 96-point k-mesh for the field's response in a reduced basis, 288-point k-mesh for the sum of the electric susceptibility): 13 min on 16 vCPUs (Intel Xeon)."]}}